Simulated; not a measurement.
{"formula": "Sr3LaRhO6", "space_group": "R-3c", "property": "surface energy and band edges", "of": {"face": "(1 1 -2 0)", "termination": "2 Sr, with 2 O at 0.13 Å beneath it as cut"}, "method": {"name": "r²SCAN on a slab, with HSE06 for the band edges that are marked so", "program": "dft", "known_error": "In our tests on ten faces, ionisation energies were on average 0.4 eV off in HSE06 and 0.8 in r²SCAN, and up to 1.1 and 1.7 too low (MgO), and seven faces' affinities 0.3 and 0.4 eV off on average, and up to 0.9 and 1.2; the surface energy is untested."}, "notes": ["The band edges are the crystal's own, and leave out the face's states in the gap.", "The cut breaks 24.1 Sr–O (2.60 to 2.75 Å) bonds per nm², for the two new faces together.", "The slab is bare and stoichiometric. A learned potential (PET-OMat) chose its cut and starting positions, from which r²SCAN relaxed it, with its middle held. A reconstruction may have been missed.", "The remaining notes are on the crystal's structure and ground state.", "In our tests on compounds of Rh, Ir, Pd, Pt or Au with oxygen or a halogen, the gap in r²SCAN was typically 30 to 50% narrower than HSE06's, which may itself be too wide."], "caution": "Some of these results are doubtful; see the notes after them.", "values": {"surface_energy_J_per_m2": 0.89, "ionisation_energy_eV": 2.8, "electron_affinity_eV": 0.5, "ionisation_energy_hse06_eV": 3.69, "electron_affinity_hse06_eV": -0.05, "gap_at_face_eV": 2.06, "empty_surface_states_below_conduction_bottom_eV": 0.24, "tensile_surface_stress_averaged_over_directions_N_per_m": 0.4, "outer_atoms_move_out_from_slab_middle_A": {"Sr": -0.23}}, "structure": {"cell": {"a": 9.831, "c": 11.695}, "sites": [["Sr", "18e", 0.3714, 0, 0.25], ["La", "6a", 0, 0, 0.25], ["Rh", "6b", 0, 0, 0], ["O", "36f", 0.0263, 0.1853, 0.395]], "relaxed_in": "r²SCAN", "starting_structure": "a guess, made by putting other elements into another crystal's structure, and relaxing or resizing it with learned potentials", "slab": {"atoms": 110, "thickness_A": 24.6, "surface_cell": {"a": 6.89, "b": 9.64, "gamma": 91.6}}}, "ground_state": {"method": "r²SCAN", "program": "dft", "energy_above_hull_meV_per_atom": 0, "magnetic_order": "none"}, "notes_on_the_results": {"notes": ["The lowest of the face's empty states lies only 0.74 eV under the vacuum level, and so may reach well outside the face."]}, "run_times": {"this_property": ["The learned potential PET-OMat, first guess at the structure, which DFT may not use (22 atoms): 10 s on 4 vCPUs (Intel Xeon).", "The learned potential PET-OMat, screening and relaxations of candidate slabs, 5 runs: from 53 s (at most 128 atoms, 1 face) to 5.1 min (at most 128 atoms, 12 faces) on 16 vCPUs, summing to 12 min.", "r²SCAN relaxation in a fixed cell, 6 runs (cell with vacuum): from 34 s (66 atoms, 6 k-points, 5 steps) to 3.8 min (132 atoms, 9 k-points, 7 steps) on 16 vCPUs, summing to 10 min.", "r²SCAN single point, 18 runs: from 16 s (44 atoms, 45 k-points) to 9.2 min (110 atoms, 36 k-points, cell with vacuum) on 16 vCPUs (Intel Xeon), summing to 42 min.", "r²SCAN single point, 4 runs (22 atoms): from 16 s (54 k-points) to 69 s (105 k-points) on 4 vCPUs (Intel Xeon), summing to 2.3 min.", "r²SCAN single point with band energies, 3 runs (cell with vacuum): from 2.4 min (110 atoms, 9 k-points, bands at 17 k-points) to 3.4 min (132 atoms, 9 k-points, bands at 14 k-points) on 16 vCPUs (Intel Xeon), summing to 8.6 min.", "r²SCAN single point with band energies, 2 runs (22 atoms, bands at 1 k-point): 16 s (3×3×3 k-mesh) and 19 s (32 k-points) on 4 vCPUs (Intel Xeon).", "HSE06 single point with band energies (22 atoms, 32 k-points, bands at 1 k-point): 45 s on 16 vCPUs (AMD EPYC).", "HSE06 single point, 3 runs (cell with vacuum): from 2.6 min (66 atoms, 4 k-points) to 8.3 min (88 atoms, 4 k-points) on 16 vCPUs (Intel Xeon), summing to 15 min.", "Together these used 24 vCPU-hours.", "These runs were for 6 cuts of its faces together."]}}